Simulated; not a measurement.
{"subject": "SiGe with B on 3.12% of the Ge sites (7.3×10²⁰ cm⁻³)", "series": ["Dopants on 3.12% of the Ge sites of SiGe (7.3×10²⁰ cm⁻³)", "B on Ge in SiGe"], "host": {"name": "SiGe", "space_group": "F-43m", "conventional_vectors_ang": {"a": [5.547, 0.0, 0.0], "b": [0.0, 5.547, 0.0], "c": [0.0, 0.0, 5.547]}, "about": "Its lattice was relaxed beforehand in our DFT code, with r²SCAN. It's an ordered model of an alloy whose real crystals are usually disordered.", "conduction_edge_at": "0.83 of the way from Γ to X", "valence_edge_at": "Γ"}, "cell": {"about": "One neutral dopant in a periodic cell with the undoped lattice, so the dopants form an ordered array, all of them substitutional, with no pairs, clusters or compensating defects. It doesn't show whether so much can be dissolved, or how much of it would be active in a real sample. In particular, one neutral dopant can't form a negative DX centre by taking another's electron.", "formula": "Ge31Si32B", "nearest_dopants_apart_ang": 11.1, "vectors_ang": [[11.094, 0.0, 0.0], [0.0, 11.094, 0.0], [0.0, 0.0, 11.094]]}, "structure": {"method": "r²SCAN in VASP 6.6.1 (our patched build), on a k-mesh of 3×3×3, through Γ, with our own optimiser. PBEsol first relaxed 6 starts with no symmetry in a cell of 64 atoms: the dopant on its site, with its neighbours moved out or in, with a bond broken in either of two ways, and shaken. r²SCAN then relaxed the lowest few there, each with the symmetry that it nearly had, and the best once more with no symmetry and a bond stretched. A form with less symmetry is taken only if it's lower by about 0.03 eV. In r²SCAN, a dopant whose valence differs from the replaced atom's began with a moment, and unless one is given lost it, or was lower without it. A hybrid's own relaxation, which wasn't run, might trap a carrier that this leaves free.", "site": "Ge site, beside 4 Si", "point_group": "-43m", "keeps_the_site's_symmetry": true, "dopant's_move_ang": 0.0, "bonds_ang": ["Si 2.097", "Si 2.097", "Si 2.097", "Si 2.097"], "the_replaced_atom's_bonds_ang": ["Si 2.402", "Si 2.402", "Si 2.402", "Si 2.402"], "atoms_near_the_dopant_ang": ["B 0.000 0.000 0.000", "Si -1.211 -1.211 1.211", "Si -1.211 1.211 -1.211", "Si 1.211 -1.211 -1.211", "Si 1.211 1.211 1.211", "Ge 0.016 2.717 2.717", "Ge -0.016 2.717 -2.717", "Ge -0.016 -2.717 2.717", "Ge 0.016 -2.717 -2.717", "Ge 2.717 0.016 2.717", "Ge 2.717 -0.016 -2.717", "Ge 2.717 2.717 0.016", "Ge 2.717 -2.717 -0.016", "Ge -2.717 -0.016 2.717", "Ge -2.717 0.016 -2.717", "Ge -2.717 2.717 -0.016", "Ge -2.717 -2.717 0.016"]}, "lattice_strain": {"method": "r²SCAN in VASP 6.6.1 (our patched build): the doped cell's stress, less the undoped cell's and corrected for the plane waves' cutoff and the forces left on its atoms, over the host's stiffness. This is the strain that would free the cell, to first order, averaged over the dopant's orientations. It includes the free carriers' own effect. The bands below are at the undoped lattice, and the gap's further change is the undoped host's under this strain, in r²SCAN.", "known_error": "Against measured lattices, for 17 dopants in Si, Ge, diamond, GaAs, GaSb and two oxides, the median error in the strain over the dopants' density was 0.25 Å³, or 9%, with every sign right, which passed our check. In those oxides, Nb's in SrTiO₃ was 1% too large, and Sn's in In₂O₃ 37% too small. It has no layered host.", "mean_linear_strain_percent": -0.523, "linear_strain_over_the_dopants'_density_ang3": -7.14, "gap's_further_change_eV": -0.024}, "bands": {"method": "Each method is a self-consistent run in VASP 6.6.1 (our patched build) on the structure above, with a Gaussian smearing of 0.08 eV and no spin–orbit coupling. Our own script unfolds its orbitals by projecting them on the host's Bloch states. A doped cell's band edge is where most of the weight of the host's edge state has gone, so the dopant's own states may lie in the gap beyond it. Where the dopant splits degenerate states, an edge or valley is the mean of those that fold onto one k-point of the cell. Changes are from the same cell with no dopant, and an edge's own shift is against the mean potential at the cores of the host's atoms beyond the dopant's neighbours. A share on an atom is that of the weight within all the atoms' spheres. Carriers count as free where over half of their orbital (or 35%, if that gives a whole number of them) lies on the host's few states nearest the edge, or nearly all on its nearest dozen, and the edge itself holds some. Two filled orbitals that share one such state evenly count as one. The plane waves reach 330 eV, with the PAW files B_GW, Ge_GW and Si_GW. The undoped host's Fermi surface for that many carriers comes from fine k-meshes of its primitive cell, in the same method, at 0 K, and gives the rigid bands' values. The unfolded band's shift and slope at 4 pairs of k-points then give the values with the dopant, and those with the same carriers in a uniform background in its place. Those points lie away from the array's Bragg planes, on HSE06's surface for the nearest of 0.5, 1, 2 or 3 carriers in the cell. An ordered array also slows an orbital just by mixing in the host's states that it folds nearby, as a random alloy wouldn't. So the slope is divided by that which the same mixture of up to 14 of the nearest would have in the rigid bands. The Fermi level and the edges keep the array's repulsion between those states, except among nearly level ones, whose mean is taken. The optical mass is ne²/ε₀ωp², with ωp unscreened, so a measured plasma edge lies lower by about √ε∞. It has no enhancement by phonons. None of these functionals has the carriers' dynamical screening, which narrows a real doped crystal's gap, and only the hybrid has part of their exchange. The array folds host states near the valence edge onto each other, and the dopant's self-consistent potential mixes them. The scattering potential is the root-mean-square matrix element between those that first become nearly level, about 0.34 eV from the edge and 0.57 Å⁻¹ apart, times the cell's volume. Where a second band is nearly level at the same wavevector, the mean includes the element with it too, which may be zero by symmetry. In the Born approximation the rate of scattering between them goes as its square. It isn't a mobility, and says nothing of scattering between other states. It's left out where the dopant mixes them strongly with further levels.", "known_error": "The masses missed our check against measured plasma energies: for 10 pairs of host and dopant, HSE06's median error was 32%, and the meta-GGAs' 19 to 34%. In HSE06, Mo in In₂O₃ got no mass, and counts as a miss. P in Ge was within 1%, Sn in In₂O₃ about 10% too light, C in GaAs 45% too heavy, and Nb in SrTiO₃ 65% too light. Two labs' masses for Al in ZnO themselves differ by a factor of 1.8. The rise of the absorption edge, or of the Fermi level over the valence edge, missed our check: for 10 donors in oxides and GaN, HSE06's was always above the measured one, by a median of 0.24 eV, or 82%, and the meta-GGAs' by 0.23 to 0.29 eV. It had the right order in 39 of the 41 pairs of one lab's samples that differ by over 0.05 eV. The gap's narrowing by carriers missed our check: for Si in β-Ga₂O₃ and Zn in GaAs, HSE06 gave only about 12% of that inferred from measurements, and the meta-GGAs about 5%. In our tests on F in ZnO and Al in Si, a cutoff of 620 eV with finer grids moved the meta-GGAs' change of gap, Fermi level and mass by at most 1%. For Al in 54 atoms of Si, a finer k-mesh moved HSE06's by 3%, 1% and under 1%. The array's shape matters. For 147 dopants in two shapes of cell, scaled to one concentration, r²SCAN's change of gap differed by a median of 0.012 eV (28% of it), and for one in ten by over 0.04 eV, or more than its own size. Between two shapes of cell, for 120 donors and acceptors in r²SCAN, the dopant's effect on the Fermi level differed by a median of 0.006 eV (2% of its depth), and for one in ten by over 0.04 eV (9%). Its effect on the mass differed by under 4% of the mass for nine in ten.", "HSE06, a screened hybrid": {"k_mesh": "2×2×2, shifted off Γ", "spin": "It was run without spin.", "outcome": "Each dopant gives 1 free hole to the host's valence band, or 7.3×10²⁰ cm⁻³.", "undoped_gap_eV": 1.091, "gap_change_eV": -0.041, "conduction_edge": {"shift_eV": 0.044, "weight_kept_percent": 99, "on_the_dopant_percent": 0.4}, "valence_edge": {"shift_eV": 0.085, "weight_kept_percent": 99, "on_the_dopant_percent": 1.6}, "next_valleys": [{"band": "conduction", "at": "L", "from_the_edge_when_undoped_eV": 0.427, "change_eV": -0.013}], "free_holes": {"with_the_dopant": {"fermi_level_below_the_valence_edge_eV": 0.289, "fermi_level_below_the_conduction_edge_eV": 1.339, "optical_mass_in_electron_masses": 0.319, "unscreened_plasma_energy_eV": 1.78}, "undoped_in_a_uniform_background": {"gap_change_eV": -0.006, "fermi_level_below_the_valence_edge_eV": 0.295, "optical_mass_in_electron_masses": 0.316, "unscreened_plasma_energy_eV": 1.79}, "undoped_with_rigid_bands": {"fermi_level_below_the_valence_edge_eV": 0.291, "optical_mass_in_electron_masses": 0.318, "unscreened_plasma_energy_eV": 1.78, "states_at_the_fermi_level_per_eV_cm3": 4e+21}}, "band_at_the_fermi_surface": {"slope_over_the_undoped_band's": 1.0, "at_each_pair_of_k_points": [1.0, 1.0, 1.0, 1.0], "with_only_the_seven_nearest_put_down_to_the_array": 0.99, "with_the_array's_own_slowing": 0.99, "weight_kept_percent": 98, "on_the_dopant_percent": 1.4, "mostly_in_its_shell": "p", "on_the_replaced_atom_when_undoped_percent": 1.9}, "scattering_potential_for_holes_eV_ang3": 44.0}, "r²SCAN, a meta-GGA": {"k_mesh": "6×6×6, shifted off Γ", "spin": "It was run without spin.", "outcome": "Each dopant gives 1 free hole to the host's valence band, or 7.3×10²⁰ cm⁻³.", "undoped_gap_eV": 0.774, "gap_change_eV": -0.017, "conduction_edge": {"shift_eV": 0.042, "weight_kept_percent": 99, "on_the_dopant_percent": 0.4}, "valence_edge": {"shift_eV": 0.059, "weight_kept_percent": 99, "on_the_dopant_percent": 1.6}, "next_valleys": [{"band": "conduction", "at": "L", "from_the_edge_when_undoped_eV": 0.421, "change_eV": -0.014}], "free_holes": {"with_the_dopant": {"fermi_level_below_the_valence_edge_eV": 0.289, "fermi_level_below_the_conduction_edge_eV": 1.046, "optical_mass_in_electron_masses": 0.316, "unscreened_plasma_energy_eV": 1.79}, "undoped_in_a_uniform_background": {"gap_change_eV": 0.016, "fermi_level_below_the_valence_edge_eV": 0.295, "optical_mass_in_electron_masses": 0.313, "unscreened_plasma_energy_eV": 1.8}, "undoped_with_rigid_bands": {"fermi_level_below_the_valence_edge_eV": 0.296, "optical_mass_in_electron_masses": 0.312, "unscreened_plasma_energy_eV": 1.8, "states_at_the_fermi_level_per_eV_cm3": 4e+21}, "rigid_bands'_change_with_spin_orbit_coupling": {"fermi_level's_depth_eV": 0.055, "optical_mass_percent": 9}}, "band_at_the_fermi_surface": {"slope_over_the_undoped_band's": 0.99, "at_each_pair_of_k_points": [0.99, 0.99, 0.99, 0.99], "with_only_the_seven_nearest_put_down_to_the_array": 0.99, "with_the_array's_own_slowing": 0.98, "weight_kept_percent": 98, "on_the_dopant_percent": 1.5, "mostly_in_its_shell": "p", "on_the_replaced_atom_when_undoped_percent": 1.9}, "scattering_potential_for_holes_eV_ang3": 42.0}, "TASK, a meta-GGA made for band gaps": {"k_mesh": "6×6×6, shifted off Γ", "spin": "It was run without spin.", "outcome": "Each dopant gives 1 free hole to the host's valence band, or 7.3×10²⁰ cm⁻³.", "undoped_gap_eV": 1.105, "gap_change_eV": -0.026, "conduction_edge": {"shift_eV": 0.042, "weight_kept_percent": 98, "on_the_dopant_percent": 0.4}, "valence_edge": {"shift_eV": 0.069, "weight_kept_percent": 99, "on_the_dopant_percent": 1.6}, "next_valleys": [{"band": "conduction", "at": "L", "from_the_edge_when_undoped_eV": 0.541, "change_eV": -0.013}], "free_holes": {"with_the_dopant": {"fermi_level_below_the_valence_edge_eV": 0.322, "fermi_level_below_the_conduction_edge_eV": 1.401, "optical_mass_in_electron_masses": 0.291, "unscreened_plasma_energy_eV": 1.86}, "undoped_in_a_uniform_background": {"gap_change_eV": 0.018, "fermi_level_below_the_valence_edge_eV": 0.329, "optical_mass_in_electron_masses": 0.289, "unscreened_plasma_energy_eV": 1.87}, "undoped_with_rigid_bands": {"fermi_level_below_the_valence_edge_eV": 0.329, "optical_mass_in_electron_masses": 0.289, "unscreened_plasma_energy_eV": 1.87, "states_at_the_fermi_level_per_eV_cm3": 3.6e+21}}, "band_at_the_fermi_surface": {"slope_over_the_undoped_band's": 0.99, "at_each_pair_of_k_points": [0.99, 0.99, 0.99, 0.99], "with_only_the_seven_nearest_put_down_to_the_array": 0.99, "with_the_array's_own_slowing": 0.98, "weight_kept_percent": 98, "on_the_dopant_percent": 1.5, "mostly_in_its_shell": "p", "on_the_replaced_atom_when_undoped_percent": 1.9}, "scattering_potential_for_holes_eV_ang3": 44.0}, "LAK, a meta-GGA made for gaps and bonding": {"k_mesh": "6×6×6, shifted off Γ", "spin": "It was run without spin.", "outcome": "Each dopant gives 1 free hole to the host's valence band, or 7.3×10²⁰ cm⁻³.", "undoped_gap_eV": 1.112, "gap_change_eV": -0.019, "conduction_edge": {"shift_eV": 0.049, "weight_kept_percent": 99, "on_the_dopant_percent": 0.4}, "valence_edge": {"shift_eV": 0.067, "weight_kept_percent": 99, "on_the_dopant_percent": 1.6}, "next_valleys": [{"band": "conduction", "at": "L", "from_the_edge_when_undoped_eV": 0.451, "change_eV": -0.017}], "free_holes": {"with_the_dopant": {"fermi_level_below_the_valence_edge_eV": 0.283, "fermi_level_below_the_conduction_edge_eV": 1.376, "optical_mass_in_electron_masses": 0.333, "unscreened_plasma_energy_eV": 1.74}, "undoped_in_a_uniform_background": {"gap_change_eV": 0.015, "fermi_level_below_the_valence_edge_eV": 0.289, "optical_mass_in_electron_masses": 0.33, "unscreened_plasma_energy_eV": 1.75}, "undoped_with_rigid_bands": {"fermi_level_below_the_valence_edge_eV": 0.289, "optical_mass_in_electron_masses": 0.329, "unscreened_plasma_energy_eV": 1.75, "states_at_the_fermi_level_per_eV_cm3": 4.1e+21}}, "band_at_the_fermi_surface": {"slope_over_the_undoped_band's": 0.99, "at_each_pair_of_k_points": [0.99, 0.99, 0.99, 0.99], "with_only_the_seven_nearest_put_down_to_the_array": 0.99, "with_the_array's_own_slowing": 0.98, "weight_kept_percent": 98, "on_the_dopant_percent": 1.5, "mostly_in_its_shell": "p", "on_the_replaced_atom_when_undoped_percent": 1.8}, "scattering_potential_for_holes_eV_ang3": 42.0}, "agreement": "The methods agree on the number of free carriers. At the undoped lattice the gap narrows in HSE06, r²SCAN, TASK and LAK. Against the rigid bands', the optical mass changes by no more than 8% in HSE06, r²SCAN, TASK and LAK."}, "run_times": ["PBEsol relaxation of a doped cell in VASP, 6 runs (64 atoms): 305 to 545 s each on 8 vCPUs (AMD EPYC).", "r²SCAN relaxation of a doped cell in VASP (64 atoms): 476 s on 16 vCPUs (AMD EPYC).", "r²SCAN relaxation of a doped cell in VASP (64 atoms): 1,662 s on 32 vCPUs (AMD EPYC).", "r²SCAN bands of the doped cell in VASP (64 atoms): 421 s on 16 vCPUs (AMD EPYC).", "r²SCAN stress of the doped cell in VASP (64 atoms): 620 s on 16 vCPUs (AMD EPYC).", "r²SCAN stress of the undoped cell in VASP (64 atoms): 574 s on 16 vCPUs (AMD EPYC).", "r²SCAN bands of the undoped cell in VASP (64 atoms): 598 s on 16 vCPUs (AMD EPYC).", "r²SCAN bands of the undoped cell with carriers in a uniform background in VASP (64 atoms): 486 s on 16 vCPUs (AMD EPYC).", "TASK bands of the doped cell in VASP (64 atoms): 556 s on 16 vCPUs (AMD EPYC).", "TASK bands of the undoped cell in VASP (64 atoms): 476 s on 16 vCPUs (AMD EPYC).", "TASK bands of the undoped cell with carriers in a uniform background in VASP (64 atoms): 584 s on 16 vCPUs (AMD EPYC).", "LAK bands of the doped cell in VASP (64 atoms): 539 s on 16 vCPUs (AMD EPYC).", "LAK bands of the undoped cell in VASP (64 atoms): 496 s on 16 vCPUs (AMD EPYC).", "LAK bands of the undoped cell with carriers in a uniform background in VASP (64 atoms): 625 s on 16 vCPUs (AMD EPYC).", "HSE06 bands of the doped cell in VASP (64 atoms): 1,612 s on 32 vCPUs (AMD EPYC).", "HSE06 bands of the undoped cell in VASP (64 atoms): 1,135 s on 32 vCPUs (AMD EPYC).", "HSE06 bands of the undoped cell with carriers in a uniform background in VASP (64 atoms): 1,037 s on 32 vCPUs (AMD EPYC)."]}